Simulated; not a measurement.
{"formula": "HfNiPb", "space_group": "F-43m", "property": "effective masses", "method": {"name": "r²SCAN without spin–orbit coupling or phonons, as the bare bands' conductivity masses, averaged over each edge's carriers at 300 K", "program": "The DFT code and BoltzTraP2 26.3.1", "known_error": "We have no test on the edges of a gap that may lie between d levels, whose masses depend strongly on the functional."}, "notes": ["The distance to the next band is the least at one k-point, among the states within 0.1 eV of the edge.", "Spin–orbit coupling on its heavy atoms can change the masses markedly.", "The remaining notes are on the crystal's structure and ground state.", "Without spin–orbit coupling, the gap in r²SCAN of a compound of Pb, Bi or Po can be far wider than the real one, as it is in PbTe and Bi₂Te₃."], "structure": {"cell": {"a": 6.162}, "sites": [["Hf", "4a", 0, 0, 0], ["Ni", "4c", 0.25, 0.25, 0.25], ["Pb", "4b", 0.5, 0.5, 0.5]], "relaxed_in": "r²SCAN", "starting_structure": "a calculated one from the Alexandria database"}, "values": {"electron_mass_mₑ": 0.54, "electron_density_of_states_mass_mₑ": 1.6, "effective_density_of_conduction_states_at_300_K_per_cm3": 5.3e+19, "conduction_bottom_at": "X", "distance_to_the_next_conduction_band_eV": 1.79, "hole_mass_mₑ": 0.62, "hole_density_of_states_mass_mₑ": 2.0, "effective_density_of_valence_states_at_300_K_per_cm3": 7.2e+19, "valence_top_at": "Γ", "distance_to_the_next_valence_band_eV": 0.0}, "ground_state": {"method": "r²SCAN", "program": "dft", "energy_above_hull_meV_per_atom": 0, "magnetic_order": "none"}, "notes_on_the_results": {"notes": ["Three bands meet at the valence top, to within 5 meV."]}, "run_times": {"this_property": ["r²SCAN single point with band energies, 7 runs (3 atoms, 7×7×7 k-mesh): from 5 s (bands at 1 k-point) to 16 s (bands at 320 k-points) on 4 vCPUs (Intel Xeon), summing to 63 s.", "BoltzTraP2, band interpolation and Boltzmann transport (3 atoms, 4 bands, 634 irreducible k-points): 38 s on 4 vCPUs (AMD EPYC).", "Together these used 6.7 vCPU-minutes."]}}